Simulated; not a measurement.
{"formula": "PH4Br", "space_group": "P4/nmm", "property": "Bader charges", "method": {"name": "r²SCAN+rVV10, with Bader's analysis of the density", "program": "our DFT code", "known_error": "In our tests on over 100 crystals, our DFT code's and VASP's mean charges of an element differed by 0.01 e in the median, and by about 0.3 e at most, in perchlorates, where our DFT code's match a calculation with all the electrons."}, "notes": ["A Bader charge is not an oxidation state: in a salt it's usually smaller, and in an alloy it also counts how the atoms share the space.", "Our own script averages the atoms' charges, and gives any maximum of the density on a bond between two like atoms of a non-metal or metalloid to those atoms.", "The remaining notes are on the crystal's structure and ground state.", "In a crystal of molecules, the gap in r²SCAN+rVV10 was typically 35 to 45% narrower than by G₀W₀ in our tests."], "values": {"mean_charges_e": {"P": 2.57, "H": -0.47, "Br": -0.69}, "mean_basin_volumes_Å3": {"P": 8.7, "H": 8.0, "Br": 35.5}}, "structure": {"origin_choice": 2, "cell": {"a": 5.921, "c": 4.353}, "sites": [["P", "2a", 0.75, 0.25, 0], ["H", "8i", 0.25, 0.5579, 0.1895], ["Br", "2c", 0.25, 0.25, 0.6145]], "relaxed_in": "r²SCAN+rVV10", "starting_structure": "a calculated one from the Materials Project"}, "ground_state": {"method": "r²SCAN+rVV10", "program": "our DFT code", "energy_above_hull_meV_per_atom": 0, "magnetic_order": "none"}, "run_times": {"this_property": ["Our DFT code, r²SCAN+rVV10 single point with Bader charges (12 atoms, 250 k-points): 10 s on 4 vCPUs (AMD EPYC)."]}}